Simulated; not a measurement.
{"formula": "Ti2Pd2Sn", "space_group": "Cmcm", "property": "plasma frequency and Fermi velocity", "method": {"name": "r²SCAN", "program": "The DFT code and BoltzTraP2 26.3.1", "known_error": "In our tests on 28 metals, its plasma frequencies missed the measured ones by 13% in the median and were mostly too high, most of all in the magnets Fe and FeSn, at 1.7 and 2.6 times the measured."}, "notes": ["BoltzTraP2 interpolated the bands from 238 irreducible k-points. The sums over the Fermi surface are at 300 K, without spin–orbit coupling. The plasma frequency is Drude's, unscreened. All electrons are taken to have one mean free path λ, which isn't calculated. Correlations that make electrons heavier are left out.", "These are the figures of the magnetic order that is given, and can change much with that order.", "The remaining notes are on the crystal's structure and ground state.", "r²SCAN can give a metal moments that are too large, or that the real one lacks, and can choose the wrong order."], "structure": {"cell": {"a": 3.931, "b": 20.402, "c": 4.146}, "sites": [["Ti", "4c", 0, 0.0454, 0.25], ["Ti", "4c", 0, 0.2501, 0.25], ["Pd", "4c", 0, 0.4545, 0.25], ["Pd", "4c", 0, 0.6492, 0.25], ["Sn", "4c", 0, 0.8547, 0.25]], "relaxed_in": "r²SCAN", "starting_structure": "a calculated one from the Alexandria database"}, "values": {"plasma_frequency_eV": 3.73, "rms_fermi_velocity_1e5_m_per_s": 4.2, "resistivity_times_mean_free_path_1e-16_ohm_m2": 16.0, "lowest_plasma_frequency_eV": 2.57, "highest_plasma_frequency_eV": 4.86, "resistivity_times_mean_free_path_along_best_axis_1e-16_ohm_m2": 9.95, "resistivity_times_mean_free_path_along_worst_axis_1e-16_ohm_m2": 31.1, "spin_polarisation_of_current_percent": -13}, "ground_state": {"method": "r²SCAN", "program": "dft", "energy_above_hull_meV_per_atom": 58, "magnetic_order": "ferromagnetic"}, "notes_on_the_results": {"notes": ["The plasma frequency is 4.86 eV along a, 3.37 along c and 2.57 along b, with a root mean square of 3.73.", "The resistivity times λ is 9.95 × 10⁻¹⁶ Ω m² along a, 18.3 along c and 31.1 along b, with a harmonic mean of 16.0.", "The mean plasma frequency is 2.46 eV for the majority spin and 2.80 eV for the minority spin, which add in squares. In these sums the two spins have 0.31 and 0.19 states per eV and atom, with root-mean-square velocities of 3.52 and 5.13 × 10⁵ m/s. With one relaxation time, the current's spin polarisation is 13%, in favour of the minority spin."]}, "run_times": {"this_property": ["r²SCAN single point with band energies, 3 runs (10 atoms, 560 k-points, spin-polarised): from 21 s (bands at 96 k-points) to 55 s (bands at 320 k-points) on 16 vCPUs, summing to 2.1 min.", "BoltzTraP2, band interpolation and Boltzmann transport, 2 runs (10 atoms, 15 bands): 9 s (96 irreducible k-points) and 10 s (238 irreducible k-points) on 4 vCPUs (Intel Xeon).", "Together these used 35 vCPU-minutes."]}}